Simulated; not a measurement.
{"formula": "Sr2(CN2)Cl2", "space_group": "C2/m", "property": "point defect", "of": {"defect": "N on Cl's site"}, "method": {"name": "r²SCAN supercell at one k-point, searched from several starting structures in PBEsol, relaxed in VASP, given its energies by single points in our DFT code, corrected for its size, and set against HSE06's band edges", "program": "VASP 6.6.1 for the supercells' structures, with our DFT code for their energies, our DFT code for the band edges and the permittivity, and pydefect 0.10.1 for the correction", "known_error": "This sort of defect wasn't checked systematically, but donors' levels deeper than 0.1 eV were 0.4 eV from measured ones on average, and anion vacancies' 0.6 eV; formation energies were 0.5 eV off for Schottky and Frenkel pairs, nearly all in halides, and a like calculation of neutral oxygen vacancies was 0.8 eV off. All those tests but the oxygen vacancies' had VASP's energies for the supercells, and not our DFT code's. The cells weren't relaxed again in our DFT code, which would usually change the energies only slightly. A capture's relaxation and emission peak are more sensitive to that."}, "notes": ["Charges from +2 to −2 were calculated, in a supercell of 56 atoms whose images lie 11.2 Å apart. There, at one mean-value k-point, away from Γ, VASP relaxed 21 defect structures with PBEsol, and then, with r²SCAN, the best at each charge that the defect held. A relaxation stops, often at its first step in the second functional, once it is predicted to gain under 4 meV more in the first or 8 meV in the second, and that gain is counted. One that runs out of steps may have up to 50 meV left. The size correction (after Kumagai and Oba) uses a static permittivity of 6.3 to 7.9 by axis.", "The remaining notes are on the crystal's structure and ground state.", "The gap in r²SCAN is typically 20 to 30% too narrow, by our tests."], "caution": "Some of these results are doubtful; see the notes after them.", "structure": {"cell": {"a": 9.655, "b": 4.267, "c": 7.275, "beta": 97.98}, "sites": [["Sr", "4i", 0.3179, 0, 0.2284], ["C", "2a", 0, 0, 0], ["N", "4i", 0.1151, 0, 0.946], ["Cl", "4i", 0.37, 0, 0.6488]], "relaxed_in": "r²SCAN", "starting_structure": "a measured one from the Crystallography Open Database"}, "values": {"host_band_gap_eV": 5.46, "stable_charges": [1, 0, -1, -2], "further_charges_may_be_stable": true, "transition_levels": [{"charges": "+1/0", "above_valence_band_eV": 1.0, "below_conduction_band_eV": 4.46}, {"charges": "0/-1", "above_valence_band_eV": 2.53, "below_conduction_band_eV": 2.93}, {"charges": "-1/-2", "above_valence_band_eV": 3.49, "below_conduction_band_eV": 1.97}], "formation_energy_with_fermi_level_at_valence_band_top_eV": {"+1": 2.75, "0": 3.75, "-1": 6.27, "-2": 9.76}, "formation_energy_with_fermi_level_in_mid_gap_eV": 3.54, "growth_for_these_energies": {"favours_the_defect": "most", "chemical_potentials_from_elements_at_0_K_eV": {"N": -1.03, "Cl": -3.99}, "in_equilibrium_with": ["N₂ gas at 1000 K and 1 bar", "solid SrCN₂ from the Materials Project", "solid Sr₂NCl from the Materials Project"]}, "opposite_growth": {"chemical_potentials_from_elements_at_0_K_eV": {"N": -1.03, "Cl": -3.21}, "in_equilibrium_with": ["elemental C", "solid SrCl₂ from the Materials Project"], "adds_to_formation_energy_eV": 0.77}, "unpaired_electrons": {"+1": 1, "0": 2, "-1": 1, "-2": 0}, "capture_of_a_carrier": {"charge_before": 0, "captures": "electron", "zero_phonon_line_eV": 2.94, "relaxation_energy_eV": 1.31, "mean_phonon_energy_meV": 23, "huang_rhys_factor": 57.0, "classical_barrier_to_nonradiative_capture_eV": 0.5, "emission_peak_if_radiative_eV": 1.63, "emission_width_at_300_K_eV": 0.63}}, "ground_state": {"method": "r²SCAN", "program": "our DFT code", "energy_above_hull_meV_per_atom": 0, "magnetic_order": "none"}, "notes_on_the_results": {"notes": ["Aligned by the mean electrostatic potential, HSE06's valence-band top lies 0.54 eV below r²SCAN's, and its conduction-band bottom 0.16 eV above r²SCAN's, whose gap is 4.76 eV with the supercell's settings. Unless it is said below, a deep level stays put while those edges move, so its depth changes by that edge's shift.", "The formation energies and levels are from single points in our DFT code with r²SCAN, at the same k-point, on the structures that VASP relaxed: the perfect cell's and the defect's at charges of +2, +1, 0, −1 and −2. The elements' energies are our DFT code's too, as the chemical potentials are. The structures, the spins, the orbitals that decide which states count and the relaxation that follows a capture are VASP's. So are r²SCAN's own gap and band edges above, and the energy by which the perfect crystal traps a carrier, which therefore compares only roughly with the energies here.", "It isn't clear whether one of its orbitals shifts with a band edge from r²SCAN to HSE06, which leaves its level (+2/+1) unsettled.", "At a charge of −2, it has 4 Sr at 2.45 to 2.48 Å, 5 N at 3.47 to 3.85 Å, 1 C at 3.62 Å and 3 Cl at 3.66 Å, where Cl had 4 Sr at 3.02 Å, 2 C at 3.43 Å, 5 N at 3.49 to 3.66 Å and 3 Cl at 3.53 to 3.64 Å (of which 1 C is now 3.63 Å away), and one Sr atom has moved 0.8 Å towards the defect's site. At a charge of −1, with one unpaired electron and 93% of the atoms' spin on one N, it has 4 Sr at 2.58 to 2.72 Å, 5 N at 3.47 to 3.81 Å, 2 C at 3.53 to 3.58 Å and 3 Cl at 3.59 to 3.66 Å, where Cl had 4 Sr at 3.02 Å, 2 C at 3.43 Å, 5 N at 3.49 to 3.66 Å and 3 Cl at 3.53 to 3.64 Å. At a charge of 0, with two unpaired electrons and 94% of the atoms' spin on one N, it has 3 Sr at 2.73 to 2.79 Å, 3 Cl at 3.31 to 3.66 Å and 3 N at 3.46 to 3.79 Å, where Cl had 4 Sr at 3.02 Å, 2 C at 3.43 Å, 5 N at 3.49 to 3.66 Å and 3 Cl at 3.53 to 3.64 Å (of which 1 Sr is now 3.50 Å away, 2 C are now 3.69 Å away and 2 N are now 3.99 Å away), and lies 0.5 Å off the site. At a charge of +1, with one unpaired electron and 87% of the atoms' spin on one N, it has 2 Cl at 1.72 to 3.37 Å and 2 Sr at 2.61 Å, where Cl had 4 Sr at 3.02 Å, 2 C at 3.43 Å, 5 N at 3.49 to 3.66 Å and 3 Cl at 3.53 to 3.64 Å (of which 2 Sr are now 4.00 to 4.85 Å away, 2 C are now 4.25 to 5.22 Å away, 5 N are now 3.86 to 5.57 Å away and 1 Cl is now 4.14 Å away), and lies 2.0 Å off the site. At a charge of +2, with two unpaired electrons and 64% of the atoms' spin on one N, it has 2 Cl at 1.61 to 3.38 Å and 2 Sr at 2.77 Å, where Cl had 4 Sr at 3.02 Å, 2 C at 3.43 Å, 5 N at 3.49 to 3.66 Å and 3 Cl at 3.53 to 3.64 Å (of which 2 Sr are now 4.38 to 5.34 Å away, 2 C are now 4.56 to 5.68 Å away, 5 N are now 4.07 to 6.07 Å away and 1 Cl is now 4.44 Å away), and lies 2.5 Å off the site.", "At a charge of 0 the defect can capture an electron from the conduction-band bottom, which frees 2.94 eV. The atoms then move, by 6.7 amu^½ Å in mass-weighted distance, and give 1.31 eV to phonons, so the emission peaks at 1.63 eV. Of that relaxation, 0.39 eV is the correction for the cell's size, mostly for the ions' polarisation beyond it. The motion and its forces are only those within the cell. By the forces that set off that motion, the phonons' mean energy is 23 meV, and so the Huang–Rhys factor is 57. That makes the band 0.41 eV wide at half its height in the cold, and 0.63 eV at 300 K. The two states' parabolas cross 0.50 eV up, which is the classical barrier to capture without light. Any error in HSE06's gap passes into these energies. Stiff modes rule the phonons' mean energy, so the Huang–Rhys factor is a lower bound. The electron is taken from its band's edge, though by this method it first traps itself in this crystal, by 0.72 eV, which would lower the zero-phonon line by as much. In our tests in GaN, this method's emission peaks were 0.15 to 0.9 eV too low.", "The energy at a charge of +2 turns on whether one of its orbitals shifts with a band edge from r²SCAN to HSE06, so neither that nor its levels are settled. Whether a charge more positive than +1 is stable isn't known, since that turns on an energy that this method can't give.", "These numbers aren't settled, and are only for information. With the Fermi level at the valence-band top, the formation energy came out at 2.50 eV at a charge of +2. Counted from the valence-band top, the runs put the level (+2/+1) at 0.25 eV.", "Cl₂ and N₂ are taken as no richer than at 1000 K and 1 bar, and all else is at 0 K. With the Fermi level less than 0.58 eV below the conduction-band bottom its energy is below zero, so it would form until it had pushed the Fermi level back.", "Each charge's spin was chosen at a k-point that splits degenerate levels, and in PBEsol unless another came close there, so a higher one may be the true one. At a charge of +1 and +2 it has moved so far that it is really an interstitial beside a vacancy. Only the nearest neighbours are listed, so longer bonds may be left out. HSE06 often makes so wide a gap too narrow, by a few tenths of an eV or, in the widest, by over 2 eV, so levels may lie further from one edge or both than is given, and one just inside the true gap may be missed. The edges' error also passes into the formation energies of charged states, and of those with a shallow or localised carrier."]}, "run_times": {"this_property": ["Our DFT code, r²SCAN single point (7 atoms, 72 k-points): 5 s on 4 vCPUs (AMD EPYC).", "Our DFT code, HSE06 single point with band energies (7 atoms, 36 k-points, bands at 3 k-points): 30 s on 16 vCPUs (Intel Xeon).", "Our DFT code, r²SCAN single point with band energies (7 atoms, 162 k-points, bands at 4 k-points): 5 s on 4 vCPUs (AMD EPYC).", "Our DFT code, r²SCAN DFPT Γ-point phonons, permittivity and Born charges with their ground state (7 atoms, 72 k-points, further k-points of its own for the field's response): 8 s on 16 vCPUs (AMD EPYC).", "pydefect, finite-size charge corrections, 21 runs: 1 to 5 s each on 4 vCPUs (AMD EPYC), summing to 57 s.", "Our DFT code, r²SCAN single point, 6 runs (56 atoms, 1 k-point): from 42 s (charged cell) to 2.7 min (spin-polarised) on 4 vCPUs (Intel Xeon), summing to 9.1 min.", "Its runs, timed or not, include those on the perfect crystal, and any on an element, but not those behind its hull of competing phases."]}}